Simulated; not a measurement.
{"formula": "MgMnTaO6", "space_group": "P4_2nm", "property": "orbital make-up of the electronic states", "method": {"name": "r²SCAN+U (U = 1.7 eV on Mn), with Löwdin's projections of the states", "program": "our DFT code", "known_error": "In our tests on eleven compounds of Cr to Ni, VASP's U, which acts on other orbitals than our DFT code's, gave the d states 1 to 9 points more of the valence edge, in one made the lowest empty state another band's, and moved the d states' centre up by up to 0.4 eV and the anion's p down by up to 0.6 in the five where those were compared, while another choice of orbitals often changes a share by 10 to 60% of itself."}, "notes": ["Our DFT code projects the states on free atoms' orbitals, made orthogonal by Löwdin's method, and our own script averages over energy, so counts and shares are approximate.", "A shell's centre is the mean energy of the middle 80% of its filled states, over all its element's atoms, and its marks are the means around their 10% and 90% points. Its count includes its share of the bonds, so a formally empty shell has one too.", "What a shell has below the lowest energy that is counted, as in the 2s bands of N, O and F, is left out, so its count can be short.", "Energies are from the Fermi level, and states are counted down to −12 eV. A shell may have gaps between its marks, so its centre is a mean and needn't be a level. Weight in a distant band can pull a mark far out, and the centre too.", "The U lowers the filled states of the shell that it acts on and raises the empty ones, so these figures depend on its size.", "Densities of states are of both spins, and are converged to about 5%, except beside narrow peaks and in dips. Those at the Fermi level are averaged over about 0.1 eV, so beside a steep edge they take in its tail.", "The rest of the states lies in shells that aren't named, such as most elements' outer s, or in no orbital, as between the atoms. Most metals' empty p shells aren't projected on, so their neighbours' counts and shares take in part of that weight.", "These states are calculated without spin–orbit coupling, which would split Ta 5d.", "The remaining notes are on the crystal's structure and ground state.", "r²SCAN+U can choose the wrong magnetic order, or give one to a crystal that really has none."], "caution": "The crystal's structure or ground state is in some doubt; see the notes after the results.", "structure": {"cell": {"a": 4.602, "c": 9.025}, "sites": [["Mg", "2a", 0, 0, 0], ["Mn", "2a", 0, 0, 0.331], ["Ta", "2a", 0, 0, 0.6588], ["O", "4c", 0.1891, 0.1891, 0.4909], ["O", "4c", 0.1993, 0.1993, 0.1795], ["O", "4c", 0.2127, 0.2127, 0.8223]], "relaxed_in": "r²SCAN+U (U = 1.7 eV on Mn)", "starting_structure": "a calculated one from the Alexandria database"}, "values": {"filled_shells": {"Mn 3d": {"electrons_per_atom": 4.7, "centre_eV": -4.2, "lower_mark_eV": -5.8, "upper_mark_eV": -1.5}, "Ta 5d": {"electrons_per_atom": 2.3, "centre_eV": -3.97, "lower_mark_eV": -5.6, "upper_mark_eV": -1.9}, "O 2p": {"electrons_per_atom": 4.9, "centre_eV": -2.72, "lower_mark_eV": -5.2, "upper_mark_eV": -0.7}}, "states_at_the_fermi_level_per_eV_per_atom": 0.33, "mean_states_per_eV_per_atom_in_ranges_from_the_fermi_level": {"−1.5 to 0 eV": 0.69, "−0.3 to 0 eV": 0.3, "0 to 0.3 eV": 0.34, "0 to 1.5 eV": 0.073}, "shares_at_the_fermi_level_percent": {"O 2p": 92, "Mn 3d": 6, "Ta 5d": 1, "the rest": 2}, "states_at_the_fermi_level_per_eV_per_atom_of_its_element": {"Mn 3d": 0.18, "Ta 5d": 0.023, "O 2p": 0.45}}, "ground_state": {"method": "r²SCAN+U", "program": "our DFT code", "energy_above_hull_meV_per_atom": 144, "magnetic_order": "ferromagnetic", "kind_of_order_is_decided_in_this_method": false}, "notes_on_the_results": {"notes": ["Within 1.5 eV of the Fermi level the density of states, per eV and atom and averaged over about 0.1 eV, is highest (0.98) at −1.00 eV. Within 1.5 eV of the Fermi level it is lowest (0.000) at +1.10 eV.", "The remaining notes are on the crystal's structure and ground state.", "The magnetic order is undecided, since the lowest states are too close to rank with confidence.", "The electrons with a U may settle in several states, and this is the lowest that a search found in this cell.", "The crystal comes out as a metal with its U, which suits insulators: a U favours moments, and an order of charges or orbitals that would open a gap can be missed."]}, "run_times": {"this_property": ["Our DFT code, r²SCAN+U single point with density of states (18 atoms, 256 k-points, 1,568-point k-mesh for the density of states, spin-polarised): 1.8 min on 16 vCPUs (AMD EPYC)."]}}